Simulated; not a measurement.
{"formula": "Sc2Mo4Al3C3", "space_group": "C2/c", "property": "plasma frequency and Fermi velocity", "method": {"name": "r²SCAN", "program": "The DFT code and BoltzTraP2 26.3.1", "known_error": "In our tests on 28 metals, its plasma frequencies missed the measured ones by 13% in the median and were mostly too high, most of all in the magnets Fe and FeSn, at 1.7 and 2.6 times the measured."}, "notes": ["BoltzTraP2 interpolated the bands from 3589 irreducible k-points. The sums over the Fermi surface are at 300 K, without spin–orbit coupling. The plasma frequency is Drude's, unscreened. All electrons are taken to have one mean free path λ, which isn't calculated. Correlations that make electrons heavier are left out."], "structure": {"cell": {"a": 9.322, "b": 5.398, "c": 13.916, "beta": 103.6}, "sites": [["Sc", "8f", 0.0414, 0.0809, 0.8893], ["Mo", "8f", 0.1103, 0.4054, 0.0789], ["Mo", "8f", 0.2281, 0.422, 0.4213], ["Al", "4e", 0, 0.4262, 0.25], ["Al", "8f", 0.2436, 0.1557, 0.2515], ["C", "4c", 0.25, 0.25, 0], ["C", "8f", 0.0842, 0.2524, 0.4999]], "relaxed_in": "r²SCAN", "starting_structure": "a calculated one from the Open Quantum Materials Database"}, "values": {"plasma_frequency_eV": 2.05, "rms_fermi_velocity_1e5_m_per_s": 1.96, "resistivity_times_mean_free_path_1e-16_ohm_m2": 24.5, "lowest_plasma_frequency_eV": 1.84, "highest_plasma_frequency_eV": 2.2, "resistivity_times_mean_free_path_along_best_axis_1e-16_ohm_m2": 21.5, "resistivity_times_mean_free_path_along_worst_axis_1e-16_ohm_m2": 29.8}, "ground_state": {"method": "r²SCAN", "program": "dft", "energy_above_hull_meV_per_atom": 0, "magnetic_order": "none"}, "notes_on_the_results": {"notes": ["The plasma frequency is 2.20 eV at 8° from the normal to the ab plane, 2.09 along b and 1.84 at 8° from a, with a root mean square of 2.05. On their own k-mesh, these sums have 0.60 states per eV and atom at the Fermi level.", "The resistivity times λ is 21.5 × 10⁻¹⁶ Ω m² at 7° from the normal to the ab plane, 23.5 along b and 29.8 at 7° from a, with a harmonic mean of 24.5."]}, "run_times": {"this_property": ["r²SCAN single point with band energies, 13 runs (24 atoms, 144 k-points): from 17 s (bands at 70 k-points) to 80 s (bands at 897 k-points) on 16 vCPUs, summing to 11 min.", "BoltzTraP2, band interpolation and Boltzmann transport, 4 runs (24 atoms, 10 bands): from 3 s (70 irreducible k-points) to 10 s (1,214 irreducible k-points) on 4 vCPUs (AMD EPYC), summing to 19 s.", "BoltzTraP2, band interpolation and Boltzmann transport (24 atoms, 10 bands, 3,589 irreducible k-points): 44 s on 32 vCPUs (AMD EPYC).", "Together these used 3.4 vCPU-hours."]}}